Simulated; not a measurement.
{"formula": "CuCoF7", "space_group": "Imma", "property": "magnetic ordering temperature, exchange couplings and magnons", "method": {"name": "r²SCAN+U (U = 2.3 eV on Co) fit to collinear orders' energies, with a classical Monte Carlo", "program": "The DFT code and UppASD 6.0.2", "known_error": "On oxides and fluorides with a U it was mostly too low, and came within a quarter of the measured ordering temperature for 7 of 9 in our first test but only 1 of 11 in a second, where it gave 0.1 to 2 times the measured one, and it was far too high for a ferromagnetic iodide."}, "notes": ["These values belong to the calculated collinear order, which may well not be the real one, and another order would have others.", "The Curie–Weiss temperature is much rougher than an ordering temperature, and can have the wrong sign where couplings compete.", "With a U the couplings and magnons may still be too strong. Classical spins order too low, which can hide that in the temperature.", "The remaining notes are on the crystal's structure and ground state.", "r²SCAN+U can choose the wrong magnetic order, or give one to a crystal that really has none."], "caution": "Some of these results are doubtful; see the notes after them.", "structure": {"cell": {"a": 7.092, "b": 10.502, "c": 6.212}, "sites": [["Cu", "4c", 0.25, 0.25, 0.25], ["Co", "4a", 0, 0, 0], ["F", "4e", 0, 0.25, 0.3501], ["F", "8h", 0, 0.0356, 0.7363], ["F", "16j", 0.1943, 0.1245, 0.0434]], "relaxed_in": "r²SCAN+U (U = 2.3 eV on Co)", "starting_structure": "a guess, made by putting other elements into another crystal's structure, and relaxing or resizing it with learned potentials"}, "values": {"neel_temperature_K": null}, "ground_state": {"method": "r²SCAN+U", "program": "dft", "energy_above_hull_meV_per_atom": 21, "magnetic_order": "antiferromagnetic"}, "notes_on_the_results": {"notes": ["This fit gave KCuF₃ five times its measured temperature, so with spins on Cu none of the figures below is given as a value.", "The couplings are from the energies of collinear orders, with the relaxed crystal held. 26 runs were made, in cells of up to 36 atoms, of which 1 is left out, for moments that changed their sizes or directions. The k-meshes have 24 to 48 points. The order's distortion, which is averaged out of the structure, is left out of these runs too. It lowers the calculated order, so the model can understate that order's stability and its ordering temperature.", "They are fitted to E = −Σ J e·e over pairs of unit vectors, so a positive J favours parallel spins. There are 16 couplings, out to 7.2 Å, which take in those of longer bonds. Of the couplings, 9 are too small to tell from none, and taken as none. The fit misses the energies by 0.34 meV per spin, where those energies span 68 meV per spin. The spins are Cu 2.0 and Co 3.0 μB, by the orders' net moments.", "The chief couplings in meV, each with the first atom's number of such neighbours and how their spins lie: Cu–Co −11.9 (4 at 3.53 Å, half opposed), −0.7 (4 at 6.13 Å, half opposed); Cu–Cu −37.6 (2 at 3.55 Å, opposed), −2.0 (4 at 6.10 Å, opposed), +0.8 (4 at 7.06 Å, parallel), −0.8 (2 at 7.09 Å, parallel); Co–Co −0.38 (4 at 4.71 Å, opposed).", "All of one atom's couplings add up to: Cu +84.5, Co +1.51 meV. In such a sum each counts as positive where it favours this order. In the model, parallel spins lie 67 meV per spin above this order, with the structure held.", "Cooled in UppASD, the model ends in a spiral or canted state, 3.1 meV per spin below this order. That gain is 12.5% of the cooled state's energy. In that state the Cu–Co pairs at 3.53 Å that are parallel in this order have a mean cosine of −0.30, and the Cu–Co pairs at 3.53 Å that are opposed in this order have a mean cosine of −0.30.", "In a classical Monte Carlo (UppASD) the cooled state orders at 129 K, against 327 K in mean field. That state isn't the collinear order that was calculated. The Curie–Weiss temperature is −281 K for these classical spins.", "With the same couplings, quantum spins that all had one S would have mean-field and Curie–Weiss temperatures (S + 1)/S times as large as these classical ones. But the model's moments differ in size, and if the real spins do too, no such factor holds.", "The remaining notes are on the crystal's structure and ground state.", "In its magnetic order, a distortion strains the crystal by up to 0.7% and shifts atoms by up to 0.02 Å, which is averaged out in the structure that is given.", "The crystal has moments on Cu, which has no U, and in our tests on such compounds the gap in r²SCAN+U was typically a third of HSE06's."]}, "run_times": {"this_property": ["r²SCAN+U single point, 22 runs (spin-polarised): from 12 s (18 atoms, 48 k-points) to 36 s (36 atoms, 24 k-points) on 16 vCPUs (AMD EPYC), summing to 8.3 min.", "r²SCAN+U single point, 4 runs (18 atoms, 48 k-points, spin-polarised): 19 to 28 s each on 4 vCPUs (AMD EPYC), summing to 93 s.", "UppASD, classical Heisenberg Monte Carlo temperature scan with the model's ground state (4 spins and 32 couplings per cell, supercells of some thousands of spins): 26 s on 16 vCPUs (AMD EPYC).", "Together these used 2.4 vCPU-hours."]}}